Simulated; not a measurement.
{"material": "amorphous Hf₇₃Ta₂₇ oxide", "family": "amorphous high-κ oxides", "design": {"base": "Hf", "second": "Ta", "second_percent": 27, "third": null, "third_percent": 0, "fourth": null, "fourth_percent": 0, "nitrogen": 0}, "nominal_atomic_percent": {"Hf": 23.29, "O": 68.1, "Ta": 8.61}, "method": "The learned potential PET-MAD-S 1.6 cooled 6 melts of about 98 atoms (starting temperature 4300 to 4500 K) at 94 to 99 K/ps, with its pressure corrected to DFT's, to 45% of their starting temperature, and then to 300 K in a few ps. r²SCAN+rVV10 then relaxed each glass's atoms and volume at 0 K. Springs kept the hot anions from pairing. So fast a quench leaves more disorder than a real glass has, and the composition may really crystallise or unmix. VASP then calculated the cells in r²SCAN+rVV10 at one k-point, without spin. A cell counts as relaxed if no force is over 0.15 eV/Å. A learned potential proposes how the ions follow a strain or a field, and directions in which it slides are pinned. That can leave one cell's modulus a fifth too high. The moduli are Voigt's averages, an upper bound. Neighbours are counted within 1.32 times the cation's usual distance to its three nearest anions, and their means are over the cations. The mean bond length averages each kind of bond's median. The formation energy is from the elements' crystals and molecules, whose runs had their own cutoff and k-meshes, with no correction. The electrons' responses are plain r²SCAN's. The spectrum is of independent electrons on a finer mesh, with the empty bands raised by HSE06's shift. Tauc's line is fitted where α is 30,000 to 200,000 per cm, and no gap is given where it ends well below the cells' lowest transitions. The index is at 633 nm, from ε∞ in a finite field, with that spectrum's dispersion.", "check_against_measurements": {"summary": "Against measurements on dense films and bulk glasses of oxides and oxynitrides, this method's mean error, and its root-mean-square error in a change, were: density 1% low and 5% (45 cases); Young's modulus 18% low and 21% (29 cases); index 1% high and 3% (34 cases); dielectric constant κ 3% low and 37% (76 cases); Tauc gap 13% low and 23% (31 cases, and 1 with no value). Over amorphous materials of all sorts, they were 1% high and 2% for 50 bond lengths, and 1% high and 13% for 53 coordination numbers. No formation energy or thermal conductivity was compared.", "properties": {"density": {"bar": "met", "least_change_taken_as_resolved": "12%"}, "Young's modulus": {"bar": "missed, with an error in a change of 21% (23% among films), against a bar of 11% and 64% for predicting no change", "least_change_taken_as_resolved": "26%"}, "refractive index": {"bar": "missed, with an error in a change of 4.1% among films, against a bar of 3.5% and 19% for predicting no change", "least_change_taken_as_resolved": "7%"}, "dielectric constant κ": {"bar": "missed, with an error in a change of 37% (45% among films), against a bar of 15% and 90% for predicting no change", "least_change_taken_as_resolved": "57%"}, "Tauc gap": {"bar": "missed, with an error in a change of 23%, against a bar of 9% and 39% for predicting no change", "least_change_taken_as_resolved": "26%"}, "mean bond length": {"bar": "missed, with an error in a change of 2.7% among films, against a bar of 2% and 22% for predicting no change", "least_change_taken_as_resolved": "4%"}, "mean coordination number": {"bar": "missed, with an error in a change of 13% (15% among films), against a bar of 10% and 69% for predicting no change", "least_change_taken_as_resolved": "17%"}}}, "density_g_per_cm3": {"mean": 9.164, "standard_error": 0.169, "cells": 6}, "youngs_modulus_gpa": {"mean": 141.488, "standard_error": 8.039, "cells": 6}, "refractive_index": {"mean": 2.144, "standard_error": 0.021, "cells": 4}, "static_dielectric_constant": {"mean": 20.127, "standard_error": 0.906, "cells": 4}, "tauc_gap_ev": {"mean": 4.828, "standard_error": 0.048, "cells": 4}, "mean_coordination": {"mean": 6.388, "standard_error": 0.103, "cells": 6}, "mean_bond_length_angstrom": {"mean": 2.079, "standard_error": 0.008, "cells": 6}, "formation_energy_ev_per_atom": {"mean": -3.523, "standard_error": 0.014, "cells": 6}, "reuss_lower_bound_on_youngs_modulus_gpa": 122.801, "neighbours": {"Hf": {"O": {"number": 6.536, "median_distance_angstrom": 2.11}}, "O": {"Hf": {"number": 2.249, "median_distance_angstrom": 2.11}, "Ta": {"number": 0.746, "median_distance_angstrom": 1.986}}, "Ta": {"O": {"number": 5.98, "median_distance_angstrom": 1.986}}}, "spectrum": {"note": "Near and below the gap it includes the defect states that so fast a quench leaves.", "photon_energy_ev": [3.8, 4.3, 4.8, 5.3, 5.8, 6.3, 6.8, 7.3, 7.8], "epsilon_2": [0.0, 0.001, 0.037, 0.353, 1.306, 2.54, 3.693, 4.723, 5.181]}, "notes_on_the_results": {"remarks": ["HSE06's highest filled and lowest empty levels at Γ, which may be a defect's, lie 4.87, 4.33, 4.73, 4.73 eV apart in the cells. It puts the six levels on each side of the gap 1.09 eV further apart, on average, than r²SCAN does.", "Tauc's line is fitted to the cells' mean r²SCAN spectrum of independent electrons, raised by that much, where α is 30,000 to 200,000 cm⁻¹. α first reaches 10,000 cm⁻¹ at 4.95 eV and 100,000 cm⁻¹ at 5.65 eV.", "The cells' own indices are 2.139, 2.175, 2.085, 2.177, and those cells' mean density is 9.295 g/cm³."]}, "run_times": ["melt and quench on the learned potential PET-MAD-S 1.6 (with VASP's single points, to correct its pressure), 5 runs (97 atoms): 5,917 to 6,650 s each on 4 vCPUs (AMD EPYC).", "r²SCAN+rVV10 relaxation in VASP, 6 runs (97 to 104 atoms): 406 to 1,076 s each on 16 vCPUs (AMD EPYC).", "r²SCAN response to a field in VASP, 4 runs (97 to 104 atoms): 1,819 to 2,866 s each on 16 vCPUs (AMD EPYC).", "r²SCAN+rVV10 force constants in VASP, 4 runs (97 to 104 atoms): 488 to 870 s each on 16 vCPUs (AMD EPYC, Intel Xeon).", "r²SCAN+rVV10 elastic constants in VASP, 6 runs (97 to 104 atoms): 968 to 1,805 s each on 16 vCPUs (AMD EPYC).", "HSE06 levels in VASP, 4 runs (97 to 104 atoms): 205 to 533 s each on 16 vCPUs (AMD EPYC).", "r²SCAN optical spectrum in VASP, 4 runs (97 to 104 atoms): 461 to 1,309 s each on 16 vCPUs (AMD EPYC, Intel Xeon).", "melt and quench on the learned potential PET-MAD-S 1.6 (104 atoms): 5,096 s on 4 vCPUs (Intel Xeon)."]}